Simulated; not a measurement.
{"formula": "LiRh3", "space_group": "Imm2", "property": "optical response and colour of a metal", "method": {"name": "r²SCAN", "program": "dft", "known_error": "In our tests on 21 metals, its reflectance near 633 nm missed the measured one by 4 percentage points in the median, but by 19 to 28 in copper, TiN and AuAl₂, and in an earlier test by 38 in VN."}, "notes": ["The spectrum is that of independent particles, without local fields or spin–orbit coupling. The free electrons' damping isn't calculated, but taken as 0.1 eV. The transitions between bands are smeared by 0.1 eV, and their lifetimes, which would smooth peaks and dips, are left out.", "A reflectance is a flat surface's at normal incidence, and the colour is that of its mirror reflection in daylight. They and ε are means over polarisations. The film is free-standing and has that mean ε, and the sunlight is AM1.5G. The sphere is far smaller than the wavelength, and a value for a range is a mean over photon energy.", "The lowest plasmon is taken as the first energy at which ε₁ rises through zero with an ε₂ under 2, or under 5 if that zero is sharp. The strongest peak of energy loss can lie far higher. Over 8 eV ε₁ often grazes zero, so the plasmon can be many eV wide, and another zero could have counted. Its energy hasn't been tested against measurement."], "caution": "The crystal's structure or ground state is in some doubt; see the notes after the results.", "structure": {"cell": {"a": 2.653, "b": 8.577, "c": 4.649}, "sites": [["Li", "2a", 0, 0, 0], ["Rh", "2b", 0, 0.5, 0.0105], ["Rh", "4d", 0, 0.2445, 0.3164]], "relaxed_in": "r²SCAN", "starting_structure": "a calculated one from the Materials Project"}, "values": {"unscreened_plasma_energy_of_free_electrons_eV": 6.61, "least_unscreened_plasma_energy_over_polarisations_eV": 4.97, "polarisation_of_plasmon_and_onset": "along a", "lowest_plasmon_eV": 9.24, "interband_onset_eV": null, "reflectance_percent": {"450 nm": 73, "550 nm": 74, "633 nm": 74, "650 nm": 74}, "permittivity_at_633_nm": {"ε1": -21, "ε2": 36}, "interband_ε2": {"0.5 eV": 93, "0.75 eV": 76, "1 eV": 58, "1.25 eV": 54, "1.5 eV": 48, "2 eV": 34, "3 eV": 14, "5 eV": 5.1}, "plasmonic_quality_−ε1/ε2_at_633_nm": 0.59, "colour_CIELAB": {"L*": 89, "a*": 0, "b*": 1, "C*": 1}, "sunlight_absorbed_by_an_opaque_piece_percent": 24, "daylight_through_a_10_nm_film_percent": 12, "width_of_hyperbolic_range_eV": 0.0, "absorption_of_a_small_sphere_in_water_um2_per_um3": {"400 to 700 nm": 8.6, "700 to 1350 nm": 2.4}, "mean_interband_ε2_from_800_to_2500_nm": 63}, "ground_state": {"method": "r²SCAN", "program": "dft", "energy_above_hull_meV_per_atom": 0, "magnetic_order": "none"}, "notes_on_the_results": {"notes": ["The free electrons' plasma energy is 6.61 eV (8.2 along a, 5.0 along b and 6.3 along c). The plasmon is given for light polarised along a, where the crystal conducts best. With the transitions between bands, the lowest plasmon lies at 9.24 eV, where that polarisation's ε₁ rises through zero and ε₂, with the free electrons' part, is 1.1.", "For light polarised along a, the ε₂ of the transitions between bands is already over 1 at 0.3 eV, the lowest energy that is looked at, so no onset is given. A clear window, in which it stays under 1 just above the plasmon, is looked for only where the plasmon lies under 5 eV.", "The absorption of a small sphere of it in water has no strong, clear peak between 0.5 and 5 eV, but rises to 90 μm² per μm³ by 5 eV. The sphere's plasmon needs ε₁ near −3.5 and a small ε₂.", "From 0.78 eV to 1.00 eV, ε₁ is negative for one polarisation and positive for another. But to count as hyperbolic it has to be larger in size than ε₂ in both, and no such range is 0.05 eV wide. Within that stretch it comes nearest at 0.88 eV, where ε is −77 + 68i along a, 2.4 + 81i along b and −52 + 62i along c.", "The remaining notes are on the crystal's structure and ground state.", "Learned potentials relaxed some other structures of this formula and put them higher, and DFT didn't calculate them, so one may still be lower."]}, "run_times": {"this_property": ["r²SCAN single point with independent-particle optics (4 atoms, 1,080 k-points, 33 empty bands): 6.1 min on 4 vCPUs (AMD EPYC)."]}}